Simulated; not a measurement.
{"formula": "Cu3NbTe4", "space_group": "P-43m", "property": "Seebeck coefficient against doping and temperature", "of": {"carriers": "electrons"}, "method": {"name": "Boltzmann equation at a constant relaxation time, on HSE06's bands with spin–orbit coupling, as our own script fitted them to its levels and r²SCAN's", "program": "The DFT code and BoltzTraP2 26.3.1"}, "notes": ["BoltzTraP2 interpolated the bands from 84 k-points that symmetry leaves distinct, and misses further points near the edges by about 2 meV.", "Each mass is that of one parabolic band with as many electrons and the same conductivity or Seebeck coefficient.", "While one sign of carrier conducts, the coefficient depends on how the relaxation time changes with energy, and not on its length. The second set of values has scattering in proportion to the density of states, which in doped crystals missed measurements by more, nearly always falling short, and sometimes had the wrong sign.", "The highest power factor is sought among the dopings of 10¹⁷ to 10²¹ per cm³ that give the coefficient the carriers' own sign, and leave the Fermi level within 0.5 eV of the gap.", "Doping only moves the Fermi level in the static crystal's bands, which is crude at 10²¹ per cm³. Phonon drag and polarons are left out, and whether the crystal can be so doped or so heated isn't calculated.", "The remaining notes are on the crystal's structure and ground state.", "r²SCAN+rVV10 puts Cu's and Ag's filled d levels too high, so such a compound's gap is typically 0.6 to 1.1 eV too narrow, and can close."], "caution": "Some of these results are doubtful; see the notes after them.", "structure": {"cell": {"a": 5.906}, "sites": [["Cu", "3c", 0, 0.5, 0.5], ["Nb", "1b", 0.5, 0.5, 0.5], ["Te", "4e", 0.2408, 0.2408, 0.2408]], "relaxed_in": "r²SCAN+rVV10", "starting_structure": "a calculated one from the Materials Project"}, "values": {"net_doping_per_cm3": [1e+18, 1e+19, 1e+20, 1e+21], "seebeck_coefficient_microvolt_per_K": {"300 K": [-604, -406, -215, -67], "600 K": [-691, -493, -297, -119], "900 K": [-739, -544, -347, -161]}, "seebeck_coefficient_with_scattering_by_density_of_states_microvolt_per_K": {"300 K": [-554, -357, -170, -30], "600 K": [-636, -438, -243, -64], "900 K": [-665, -484, -287, -100]}, "conductivity_over_relaxation_time_1e18_per_ohm_m_s": {"300 K": [0.026, 0.26, 2.5, 24], "600 K": [0.024, 0.24, 2.3, 21], "900 K": [0.02, 0.2, 2.0, 17]}, "undoped_seebeck_coefficient_microvolt_per_K": {"900 K": 340}, "undoped_seebeck_coefficient_with_scattering_by_density_of_states_microvolt_per_K": {"900 K": 709}, "undoped_conductivity_over_relaxation_time_1e18_per_ohm_m_s": {"900 K": 0.0019}, "undoped_carriers_of_each_sign_per_cm3": {"900 K": 2.8e+16}, "fermi_level_above_the_conduction_band_bottom_eV": {"300 K": [-0.12, -0.06, 0.01, 0.14], "600 K": [-0.29, -0.17, -0.05, 0.12], "900 K": [-0.49, -0.31, -0.13, 0.08]}, "conductivity_mass_in_electron_masses": {"300 K": [1.1, 1.1, 1.1, 1.2], "600 K": [1.2, 1.2, 1.2, 1.4], "900 K": [1.4, 1.4, 1.4, 1.6]}, "seebeck_mass_in_electron_masses": {"300 K": [2.4, 2.4, 2.4, 2.3], "600 K": [2.3, 2.3, 2.3, 2.2], "900 K": [2.3, 2.3, 2.3, 2.3]}, "highest_power_factor_over_relaxation_time_1e10_W_per_m_K2_s": {"300 K": 14, "600 K": 31, "900 K": 45}, "doping_at_that_power_factor_per_cm3": {"300 K": 3e+20, "600 K": 6e+20, "900 K": 9e+20}, "seebeck_coefficient_at_that_power_factor_microvolt_per_K": {"300 K": -134, "600 K": -159, "900 K": -169}, "gap_of_these_bands_eV": 1.41}, "ground_state": {"method": "r²SCAN+rVV10", "program": "dft", "energy_above_hull_meV_per_atom": 0, "magnetic_order": "none"}, "notes_on_the_results": {"notes": ["The bands are r²SCAN's, corrected by a fit to HSE06's own levels at 34 k-points. Near the edges the fit misses a point that is left out of it by about 8 meV, on average.", "The bands have a gap of 1.41 eV, against a gap of 1.01 eV in r²SCAN with spin–orbit coupling.", "Within 0.3 eV of their bottom, the conduction bands have minima at X (3 valleys), at a point near k = (0.5, 0.5, 0.1) (6 valleys, 0.26 eV higher) and at Γ (one valley, 0.29 eV higher). Here k is in the reciprocal axes of the conventional cell. Valleys with a barrier of under 15 meV between them count as one.", "At 900 K and light doping, the undoped crystal's own electrons and holes shrink the second set's values, which then hang on the gap.", "The undoped values hang on the gap, and the coefficient above all on the assumption that electrons and holes have the same relaxation time. At 900 K they hold only for a perfect crystal, since a real one's defects can outnumber so few carriers. At 300 and 600 K the gap is too wide for the sums to give them."], "on_the_method": {"known_error": "In our only tests with gaps over 1 eV in r²SCAN, on three oxides and TiCoSb, whose gaps reach 2.2 eV, it fell short of all 14 measured coefficients, typically by a third."}}, "run_times": {"this_property": ["r²SCAN single point, 2 runs (8 atoms): 13 s (256 k-points) and 15 s (54 k-points) on 4 vCPUs.", "r²SCAN single point with band energies, 2 runs (8 atoms, 54 k-points): 7 s (bands at 19 k-points) and 8 s (bands at 13 k-points) on 4 vCPUs (Intel Xeon).", "r²SCAN+SOC single point with band energies, 2 runs (8 atoms, 54 k-points): 18 s (bands at 19 k-points) and 34 s (bands at 81 k-points) on 16 vCPUs (AMD EPYC).", "r²SCAN+SOC single point with band energies, 4 runs (8 atoms, 54 k-points): from 20 s (bands at 4 k-points) to 32 s (bands at 15 k-points) on 4 vCPUs (AMD EPYC), summing to 98 s.", "Gaussian-process model of a hybrid's correction to the bands, 3 runs: 1 s each on 4 vCPUs (Intel Xeon), summing to 3 s.", "HSE06+SOC single point with band energies, 3 runs (8 atoms, 3×3×3 k-mesh, light settings): from 3.1 min (bands at 9 k-points) to 4.2 min (bands at 12 k-points) on 16 vCPUs (AMD EPYC), summing to 11 min.", "BoltzTraP2, band interpolation and Boltzmann transport (8 atoms, 16 bands, 84 irreducible k-points): 4 s on 4 vCPUs (Intel Xeon).", "BoltzTraP2, band interpolation and search for valleys (8 atoms, 16 bands, 84 irreducible k-points): 2 s on 4 vCPUs (Intel Xeon).", "Together these used 3.3 vCPU-hours."]}}